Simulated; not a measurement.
{"defect": "interstitial H", "place": "5.1 Å into the GaN from interface 2, the N face, (000-1), of GaN under Al₂SiO₅", "stack": "Al₂SiO₅ on GaN(0001)", "series": ["interstitial H in a stack of Al₂SiO₅ on GaN(0001), by its depth at interface 2, the N face, (000-1), of GaN under Al₂SiO₅"], "model": "The clean cell has 275 atoms and is 11.5 × 11.5 Å in the plane. It repeats 13 Å of GaN and 11 Å of amorphous Al₂SiO₅, with no vacuum. The cell is a periodic stack of 13 Å of GaN(0001), at its own r²SCAN lattice in the plane, and 11 Å of amorphous Al₂SiO₅, of about 2.8 g/cm³. The channel's two faces have 14 Ga–O, 7 N–Al, 5 N–Si, 3 N–H and 1 Ga–H bonds. The film has just enough oxygen to close every shell. The learned potentials NEP89 and PET-MAD melted the film and cooled it over about 110 ps, with restraints that kept the faces' chosen bonds, the layers and a small dipole, and kept it from crystallising. It was chosen from several such quenches for a clean gap and a weak field in the channel, in r²SCAN. r²SCAN made and undid 12 defects in it, to let it settle, and relaxed its atoms and its period. A real interface has many local structures, and this is only one model.", "method": "Plane-wave PAW DFT in our DFT code, with waves that fade out about a cutoff of 510 eV and end at 561, the one k-point (¼, ¼, ¼) and 0.01 eV of Gaussian smearing. The meta-GGA r²SCAN and the screened hybrid HSE06 each relaxed all the atoms, at a fixed lattice. The learned potential PET-MAD, which knows no charge, relaxed 70 starts near this site and proposed 28 forms. Rough neutral single points, and then the relaxed states' orbitals, suggested which charges could be stable with the Fermi level between about -0.3 and 3.5 eV on HSE06's scale below. No charge past ±4 was tried, nor past ±2 in a cell that differs from the clean one only by an O atom or an added H. r²SCAN relaxed the likeliest forms, and some that were built by rule, with the charge +1, 0 or −1. In each charge that it held, it also relaxed any new form among the lowest two that another learned potential found from those forms and 32 or more distortions. That search had two rounds, whose starts and forms are counted together, repeats included. The second had more and other distortions, and handed up to twice as many forms to r²SCAN. HSE06 relaxed the lowest of them and further starts, with the charge +1, 0 or −1. Each charge's lowest state was then solved again, in every functional, with a free spin and a search for lower electronic states. A charge counts only if it stays at the defect. Its periodic images are removed by this study's own solution of Komsa and Pasquarello's model, with a Gaussian charge and a fitted dipole between layers of calculated permittivity, lined up at the far atoms. As a check, HSE06 relaxed each state again in a cell of twice the area, without that search. A layer's band edges are calculated apart, in the same functional on a k-mesh, and lined up by the potential at its inner atoms. They are the bulk material's, and lack a thin layer's confinement, though a monolayer's are those of the lone sheet. A crystal's have r²SCAN's shift from spin–orbit coupling, which nothing else has, and a glass's lie in the tails of its bands. No energy has vibrations or temperature.", "known_errors": "Against 10 measured levels of dangling bonds at Si and SiC under SiO₂, HSE06 was 0.58 eV off on average (28% of the gap). That failed our check, as it did no better between like cases than predicting no change. On Si its +1/0 levels were on average 0.31 eV too low (28%), and its 0/−1 levels 0.13 eV too high (12%). On SiC those of a C adatom over a second-layer C, which may not be the measured centre, were 2.01 eV too high (62%). On the hollow site, which was tried afterwards, its +1/0 level was 0.43 eV too low (13%), and its 0/−1 level 0.92 eV too high (28%). Against 46 measured levels of main-group defects in bulk crystals, placed in the middle of such stacks' channels, HSE06 gave a value for 43, and was 0.13 eV off on average (7% of the gap). That missed our marks, but beat predicting no change between like cases. Against 24 measured levels of transition metals placed likewise, HSE06 was 0.18 eV off on average (13% of the gap). That passed our check. Against 9 measured levels in insulators, which are less surely assigned, HSE06 gave a value for 7, and was 0.54 eV off on average (8% of the insulator's calculated gap), mostly too low. That missed our marks, but beat predicting no change between like cases. Against 36 measured valence offsets at insulators, HSE06 was 0.73 eV off on average (36% of their size), mostly too low. That missed our marks, but beat predicting no change between like cases. HSE06's isotropic hyperfine couplings were a median of 22% from 9 measured ones. That missed our marks, but beat predicting no change between like cases. A 4×4 k-mesh moved r²SCAN's formation energies of seven defects by up to 0.03 eV (about 1%) in a stack on Si that is 12 Å wide, and a Si vacancy's by 0.18 eV (about 5%) in one of 11 Å. The search for forms had one round unless the method says two, and it can miss a lower one, above all in a glass. After one round, a harder search put some charge over 0.1 eV lower in r²SCAN in 18 of 70 random defects, by 0.55 eV on average (19% of those formation energies) and up to 1.3. After two, a third round did so in 8 of 50 others, by 0.47 eV on average (23% of those formation energies) and up to 1.0. A state with fewer than two unpaired electrons had our DFT code's light search for lower electronic states, and its standard one lowered none of 180 such states. In 139 defects, VASP's r²SCAN levels on the same structures differed by 0.02 eV on average (0.8% of the first layer's HSE06 gap).", "notes": ["At a level outside the gap of GaN, one of the two charges would in time give its carrier to those bands. It stays at the defect here, since this thin cell's gap is wider or its own atoms hold it."], "conventions": "Edges, levels and orbitals count from each functional's own valence edge of GaN, where that layer comes nearest to the defect. A formation energy has the Fermi level there, and exchanges atoms with H₂ molecules. Atoms keep their numbers in the clean stack. The near atoms' places count from the defect's centre, with z across the layers. Each is at its periodic image nearest that, so a bond may cross the cell's edge. An IAO charge is an atom's charge in our DFT code's intrinsic atomic orbitals. A distortion includes any shift of whole layers against each other, which so small a cell can exaggerate.", "band_edges_eV": {"HSE06": {"GaN": {"valence": 0.0, "conduction": 3.21}, "amorphous Al₂SiO₅": {"valence": -0.95, "conduction": 4.77}}, "HISS": {"GaN": {"valence": 0.0, "conduction": 4.06}, "amorphous Al₂SiO₅": {"valence": -1.18, "conduction": 5.58}}, "TASK": {"GaN": {"valence": 0.0, "conduction": 3.11}, "amorphous Al₂SiO₅": {"valence": -0.77, "conduction": 5.75}}, "r²SCAN": {"GaN": {"valence": 0.0, "conduction": 2.36}, "amorphous Al₂SiO₅": {"valence": -0.69, "conduction": 3.92}}, "G₀W₀ from HSE06, in the bulk crystal, on HSE06's scale, with no like correction to the defect's levels": {"known_error": "G₀W₀'s edges aren't shown to be better than the hybrids'. It has no vertex terms or vibrations, its gap of Si is 1.41 eV, or 26% over the 1.12 measured at room temperature, and a start from r²SCAN made seven crystals' gaps 6 to 15% narrower.", "GaN": {"valence": -0.8, "conduction": 3.11}}}, "lowest held charges as the Fermi level rises through the gap of GaN": {"HSE06": ["+1", "−1"], "HISS": ["+1", "−1"], "TASK": ["+1", "−1"], "r²SCAN": ["+1"]}, "charge_transition_levels": [{"charges": "+1/0", "eV": {"HSE06": 4.42, "HISS": 5.13, "TASK": 4.02, "r²SCAN": 3.71}, "against GaN": {"over the conduction edge": ["HSE06", "HISS", "TASK", "r²SCAN"]}, "in_HSE06": {"both_charges_can_be_the_lowest": false, "mass_weighted_distortion_angstrom_root_u": 9.8, "note": "The two charges differ in their bonds, so the distortion and any relaxation energy include that rebonding, which may have a barrier.", "from the edges of GaN, eV": {"over_valence": 4.42, "under_conduction": -1.21}, "from the edges of amorphous Al₂SiO₅, eV": {"over_valence": 5.37, "under_conduction": 0.35}, "at the fixed atoms of charge 0": {"vertical_level_eV": 0.01, "relaxation_energy_eV": 4.4}, "eV in a cell of twice the area": 4.39}}, {"charges": "+1/−1", "eV": {"HSE06": 3.2, "HISS": 3.75, "TASK": 2.72, "r²SCAN": 2.58}, "against GaN": {"in the gap": ["HSE06", "HISS", "TASK"], "over the conduction edge": ["r²SCAN"]}, "in_HSE06": {"both_charges_can_be_the_lowest": true, "mass_weighted_distortion_angstrom_root_u": 10.0, "note": "The two charges differ in their bonds, so the distortion and any relaxation energy include that rebonding, which may have a barrier.", "from the edges of GaN, eV": {"over_valence": 3.2, "under_conduction": 0.01}, "from the edges of amorphous Al₂SiO₅, eV": {"over_valence": 4.15, "under_conduction": 1.57}, "eV in a cell of twice the area": 3.19}}, {"charges": "0/−1", "eV": {"HSE06": 1.98, "HISS": 2.37, "TASK": 1.42, "r²SCAN": 1.45}, "against GaN": {"in the gap": ["HSE06", "HISS", "TASK", "r²SCAN"]}, "in_HSE06": {"both_charges_can_be_the_lowest": false, "mass_weighted_distortion_angstrom_root_u": 2.3, "from the edges of GaN, eV": {"over_valence": 1.98, "under_conduction": 1.23}, "from the edges of amorphous Al₂SiO₅, eV": {"over_valence": 2.93, "under_conduction": 2.79}, "at the fixed atoms of charge 0": {"vertical_level_eV": 3.09, "relaxation_energy_eV": 1.11}, "at the fixed atoms of charge −1": {"vertical_level_eV": 1.07, "relaxation_energy_eV": 0.91}, "eV in a cell of twice the area": 1.99}}], "U = E(q+1) + E(q−1) − 2E(q), in eV, by q": {"0": {"HSE06": -2.44, "HISS": -2.76, "TASK": -2.59, "r²SCAN": -2.26}}, "charge_states": [{"charge": "+1", "formation_energy_eV": {"HSE06": -1.41, "HISS": -1.99, "r²SCAN": -0.8}, "in_HSE06": {"net_spin_moment_mu_B": 0, "atoms": [{"atom": "H276", "bonds_angstrom": {"N68": 1.005}, "iao_charge": 0.25}, {"atom": "N8", "bonds_angstrom": {"Ga22": 1.902, "Ga26": 1.919, "Ga21": 1.925, "Ga53": 1.965}, "bond_angles_degrees": [87.1, 87.1, 88.6, 119.1, 119.6, 120.8], "iao_charge": -0.9, "iao_charge_in_the_clean_stack": -0.89}, {"atom": "Al177", "bonds_angstrom": {"O264": 1.676, "O242": 1.728, "O273": 1.761, "O190": 1.78}, "bond_angles_degrees": [89.5, 102.4, 105.1, 112.5, 121.1, 125.6], "iao_charge": 1.35, "iao_charge_in_the_clean_stack": 1.27}, {"atom": "Ga53", "bonds_angstrom": {"N37": 1.921, "N41": 1.923, "N36": 1.924, "N8": 1.965}, "bond_angles_degrees": [94.0, 94.4, 94.4, 119.1, 119.2, 120.0], "iao_charge": 0.83, "iao_charge_in_the_clean_stack": 0.86}, {"atom": "N68", "bonds_angstrom": {"H276": 1.005, "Ga86": 1.945, "Ga81": 1.948, "Ga82": 1.949}, "bond_angles_degrees": [102.7, 103.1, 105.0, 113.9, 114.7, 115.2], "iao_charge": -0.8, "iao_charge_in_the_clean_stack": -0.86}, {"atom": "Al223", "bonds_angstrom": {"O202": 1.734, "O236": 1.753, "O254": 1.768, "O186": 1.817}, "bond_angles_degrees": [89.7, 94.8, 107.6, 108.6, 124.0, 131.0], "iao_charge": 1.39, "iao_charge_in_the_clean_stack": 1.37}, {"atom": "O233", "bonds_angstrom": {"Si205": 1.612, "Al230": 1.761}, "bond_angles_degrees": [151.9], "iao_charge": -0.9, "iao_charge_in_the_clean_stack": -0.86}], "new_bonds_angstrom": {"N8–Ga53": 1.97, "N68–H276": 1.01}, "broken_bonds_angstrom": {"N8–Al177": 2.97, "Ga53–N68": 2.97, "Al223–O233": 2.65}, "largest_move_of_a_host_atom_angstrom": {"within 5 Å": 0.77, "beyond": 0.49}, "included_correction_for_periodic_images_eV": 0.05, "near_atoms_angstrom": {"Ga47": [-0.44, -1.77, -0.87], "Ga52": [1.75, 0.52, -0.9], "Ga48": [-1.34, 1.29, -0.85], "N67": [1.75, 0.52, 1.06], "N62": [-0.46, -1.77, 1.09], "N63": [-1.35, 1.28, 1.1], "N36": [0.41, 1.74, -1.51], "N32": [-1.8, -0.51, -1.45], "N35": [1.32, -1.27, -1.6], "Ga80": [1.31, -1.26, 1.71], "Ga81": [0.41, 1.74, 1.76], "Ga77": [-1.79, -0.5, 1.74], "H276": [0.82, 3.58, 0.3], "Ga51": [2.64, -2.52, -0.91], "Ga46": [-3.56, -1.01, -0.82], "N66": [2.63, -2.53, 1.05], "N68": [0.86, 3.58, 1.31], "Ga21": [0.39, 1.72, -3.52], "Ga53": [0.86, 3.6, -1.67], "N41": [2.71, 4.12, -1.52], "N8": [0.87, 3.58, -3.63], "N37": [-0.52, 4.92, -1.54], "Ga86": [2.67, 4.11, 1.75], "Ga82": [-0.49, 4.91, 1.79], "Ga26": [2.7, 4.14, -3.54], "Ga22": [-0.51, 4.89, -3.59], "O264": [1.69, 2.44, -5.99], "Si205": [2.68, -2.83, -6.18], "O273": [-0.51, 4.55, -6.05], "Al177": [1.01, 3.85, -6.59], "O186": [1.29, -3.62, -6.69], "O233": [2.72, -1.84, -7.46], "O242": [1.78, 5.38, -6.37], "Al230": [2.97, -0.26, -8.2], "O190": [0.75, 3.45, -8.3], "Al223": [1.16, -3.72, -8.5], "O202": [-0.01, -2.84, -9.44], "O236": [0.73, -5.42, -8.53], "O254": [2.37, -3.45, -9.77]}}, "change of HSE06's formation energy in a cell of twice the area, eV": 0.03, "higher_forms_without_the_electronic_search": {"r²SCAN": [{"eV_higher": 0.74, "net_spin_moment_mu_B": 0, "new_bonds_angstrom": {"Ga22–O273": 2.16, "N37–H276": 1.02}, "broken_bonds_angstrom": {"Ga22–N37": 2.61}}, {"eV_higher": 0.87, "net_spin_moment_mu_B": 0, "new_bonds_angstrom": {"N36–H276": 1.03}}, {"eV_higher": 0.92, "net_spin_moment_mu_B": 0, "new_bonds_angstrom": {"N63–H276": 1.03}}, {"eV_higher": 0.98, "net_spin_moment_mu_B": 0, "new_bonds_angstrom": {"N8–Ga53": 2.13, "N36–H276": 1.03, "Ga53–H276": 1.87}, "broken_bonds_angstrom": {"N8–Al177": 3.31, "N36–Ga53": 2.49, "Al220–O236": 2.58, "Al223–O233": 2.8}}]}}, {"charge": "0", "formation_energy_eV": {"HSE06": 3.01, "HISS": 3.14, "r²SCAN": 2.91}, "in_HSE06": {"net_spin_moment_mu_B": 1, "atoms": [{"atom": "H276", "bonds_angstrom": {}, "iao_charge": 0.05}], "largest_move_of_a_host_atom_angstrom": {"within 5 Å": 0.03, "beyond": 0.02}, "hirshfeld_spins": {"H276": 0.36, "N67": 0.07, "N62": 0.07, "N63": 0.06}, "hyperfine_couplings_MHz": [{"atom": "H276", "isotope": "H-1", "isotropic": 1191.5, "principal_values": [1190.2, 1191.0, 1193.2]}, {"atom": "Ga47", "isotope": "Ga-69", "isotropic": -92.1, "principal_values": [-96.9, -96.1, -83.3]}, {"atom": "Ga52", "isotope": "Ga-69", "isotropic": -82.4, "principal_values": [-86.5, -86.0, -74.9]}, {"atom": "N67", "isotope": "N-14", "isotropic": 18.9, "principal_values": [15.2, 15.2, 26.4]}], "localised_orbitals": [{"eV": 0.23, "spin": "up", "filling": 1.0, "share_on_the_near_atoms": 0.74, "largest_shares": {"H276": 0.33, "N67": 0.09, "N62": 0.08, "N63": 0.07}}, {"eV": 2.91, "spin": "down", "filling": 0.0, "share_on_the_near_atoms": 0.8, "largest_shares": {"H276": 0.43}}], "included_correction_for_periodic_images_eV": 0.0, "near_atoms_angstrom": {"H276": [0.0, 0.0, 0.0], "Ga47": [-0.45, -1.76, -0.9], "Ga52": [1.73, 0.53, -0.93], "Ga48": [-1.34, 1.29, -0.9], "N67": [1.76, 0.54, 1.05], "N62": [-0.47, -1.79, 1.09], "N63": [-1.36, 1.3, 1.08], "N32": [-1.83, -0.51, -1.49], "N36": [0.42, 1.82, -1.55], "N35": [1.32, -1.27, -1.63], "Ga80": [1.3, -1.25, 1.7], "Ga81": [0.42, 1.82, 1.69], "Ga77": [-1.79, -0.49, 1.73], "Ga51": [2.62, -2.52, -0.92], "N66": [2.62, -2.52, 1.04], "Ga53": [0.85, 3.6, -0.92], "Ga46": [-3.58, -1.0, -0.84]}}, "change of HSE06's formation energy in a cell of twice the area, eV": 0.0}, {"charge": "−1", "formation_energy_eV": {"HSE06": 4.98, "HISS": 5.51, "r²SCAN": 4.36}, "in_HSE06": {"net_spin_moment_mu_B": 0, "atoms": [{"atom": "H276", "bonds_angstrom": {"Ga47": 1.787, "Ga52": 1.815, "Ga48": 1.9}, "bond_angles_degrees": [106.7, 108.3, 109.9], "iao_charge": -0.24}], "new_bonds_angstrom": {"Ga47–H276": 1.79, "Ga48–H276": 1.9, "Ga52–H276": 1.82}, "largest_move_of_a_host_atom_angstrom": {"within 5 Å": 0.14, "beyond": 0.06}, "localised_orbitals": [{"eV": 1.4, "spin": "both", "filling": 1.0, "share_on_the_near_atoms": 0.81, "largest_shares": {"H276": 0.35, "N35": 0.08, "N36": 0.07, "N32": 0.07}}], "included_correction_for_periodic_images_eV": 0.1, "near_atoms_angstrom": {"H276": [0.01, -0.03, -0.22], "Ga47": [-0.42, -1.64, -0.85], "Ga52": [1.61, 0.49, -0.89], "Ga48": [-1.27, 1.22, -0.86], "N67": [1.79, 0.55, 1.1], "N62": [-0.48, -1.82, 1.14], "N63": [-1.38, 1.31, 1.12], "Ga80": [1.28, -1.24, 1.69], "N32": [-1.89, -0.52, -1.53], "Ga81": [0.42, 1.8, 1.68], "N36": [0.42, 1.88, -1.59], "Ga77": [-1.77, -0.49, 1.72], "N35": [1.36, -1.31, -1.7], "Ga51": [2.63, -2.52, -0.94], "N66": [2.62, -2.51, 1.04], "Ga53": [0.85, 3.61, -0.92], "Ga46": [-3.6, -1.0, -0.84]}}, "change of HSE06's formation energy in a cell of twice the area, eV": 0.01, "higher_forms_without_the_electronic_search": {"r²SCAN": [{"eV_higher": 0.04, "net_spin_moment_mu_B": 0, "new_bonds_angstrom": {"Ga46–H276": 1.81, "Ga48–H276": 1.83, "Ga58–H276": 1.82}}, {"eV_higher": 0.08, "net_spin_moment_mu_B": 0, "new_bonds_angstrom": {"Ga48–H276": 1.81, "Ga49–H276": 1.82, "Ga53–H276": 1.84}}, {"eV_higher": 0.13, "net_spin_moment_mu_B": 0, "new_bonds_angstrom": {"Ga52–H276": 1.82, "Ga53–H276": 1.87, "Ga56–H276": 1.8}}]}}], "agreement_of_the_functionals": {"formation_energies_of_one_sign": "3 of 3"}, "run_times": ["r²SCAN relaxation in our DFT code, 28 runs (275 to 276 atoms): 84 to 752 s each on 16 vCPUs (AMD EPYC, AMD EPYC 9755, Intel Xeon, Intel Xeon 6975P-C).", "search of the defect's forms with the learned potential PET-MAD, 2 runs (276 atoms): 303 to 325 s each on 16 vCPUs (Intel Xeon).", "r²SCAN single point with a search for lower states in our DFT code, 4 runs (275 to 276 atoms): 134 to 408 s each on 16 vCPUs (AMD EPYC, Intel Xeon, Intel Xeon 6975P-C).", "r²SCAN rough single points on the proposed forms in our DFT code, 5 runs (276 atoms): 125 to 473 s each on 16 vCPUs (Intel Xeon).", "relaxations with a learned potential, and not DFT, 6 runs (276 atoms): 8 to 16 s each on one shared H100.", "HSE06 relaxation in our DFT code, 3 runs (275 to 276 atoms): 281 to 497 s each on 16 vCPUs (AMD EPYC).", "HSE06 single point with a search for lower states in our DFT code (275 atoms): 43 s on one H200.", "HSE06 relaxation in our DFT code (276 atoms): 889 s on 32 vCPUs (Intel Xeon).", "HSE06 single point with a search for lower states in our DFT code, 3 runs (276 atoms): 717 to 1,524 s each on 32 vCPUs (AMD EPYC, Intel Xeon).", "HISS single point with a search for lower states in our DFT code, 4 runs (275 to 276 atoms): 54 to 75 s each on one H100.", "TASK single point with a search for lower states in our DFT code, 3 runs (276 atoms): 13 to 16 s each on one H100.", "TASK single point with a search for lower states in our DFT code (275 atoms): 131 s on 16 vCPUs (AMD EPYC).", "HSE06 single point with a search for lower states in our DFT code, 3 runs (276 atoms): 38 to 43 s each on one H100.", "r²SCAN relaxation in our DFT code (275 atoms): 12 s on one H100.", "HSE06 relaxation in our DFT code (550 atoms): 34 s on one H200.", "HSE06 relaxation in our DFT code, 3 runs (551 atoms): 42 to 67 s each on one H100."]}